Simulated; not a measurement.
{"material": "P6₃/mmc PtSn(10-10) on Fm-3m Pb(110)", "family": "joints between two conductors", "design": {"substrate": "Pb", "film": "PtSn", "fit": 1}, "method": "One abrupt interface between two stoichiometric slabs in vacuum, at 0 K, with the film strained to the substrate. Indices are on the axes of each space group's standard setting. Each crystal was relaxed beforehand in r²SCAN+rVV10 in VASP. The learned potential PET-MAD ranked its faces and endings, and with D3 chose the arrangement, and but for magnetic metals and some other magnets set the film's thinning and inner displacements and each slab's far face, which DFT holds as they are. r²SCAN+rVV10 in our DFT code (PAW, 480 eV, dipole correction) relaxed up to 6 Å on each side of the interface, and the same atoms of each slab alone, for up to three pairs of endings. The values are those of the pair with the highest work of separation less the cost of its two cuts, which is the potential's less what the bare slabs gain in DFT.", "check_against_measurements": {"summary": "The works were compared with published values for 30 pairs. The 6 pairs of solid elements, whose values rest on estimated surface energies, were 0.27 J/m² off (root mean square), but the 24 of a metal on a carbide, nitride or boride, mostly measured as liquid drops and then raised by 28% (the median by which the solid metals' calculated surface energies exceed their liquids' measured surface tensions), were 1.3 J/m² too high on average, and their differences hardly beat predicting none (1.15 against 1.26 J/m²). The work functions of 41 faces, nearly all of elements, were 0.31 eV off, and 0.11 eV too low on average. Works between other compounds, and the distance, are unchecked. About a fifth of the library was added after this comparison: most of its magnets, ordered alloys and semimetals, every crystal of over 24 atoms, and those with Pr, Nd or a noble gas.", "properties": {"work of separation": {"bar": "missed, with an error in a change of 1.18 J/m², against a bar of 0.45 and 1.44 for predicting no change", "least_change_taken_as_resolved": "1.45 J/m²"}, "contact potential": {"bar": "missed, with an error in a change of 0.41 eV, against a bar of 0.30 and 0.82 for predicting no change", "least_change_taken_as_resolved": "0.45 eV"}}}, "warnings": ["Nothing tests how far the two crystals would react in time, or whether this interface could be grown. Other faces, endings or oxygen contents can give very different values."], "caution": "Some of these results are doubtful; see the notes after them.", "substrate": {"formula": "Pb", "space_group": "Fm-3m", "lattice_lengths_A": [4.963, 4.963, 4.963], "face": "(110)", "cells_in_the_ending": 1, "outer_planes_before_relaxing": "Pb, Pb at 1.8 Å", "bare_work_function_eV": 3.84}, "film": {"formula": "PtSn", "space_group": "P6_3/mmc", "lattice_lengths_A": [4.128, 4.128, 5.466], "face": "(10-10)", "cells_in_the_ending": 1, "outer_planes_before_relaxing": "Sn, Pt₂ at 1.2 Å, Sn at 2.4 Å", "on_the_relaxed_bare_face": "each element's outermost atom lies at a depth of 0.0 Å for Sn and 1.1 Å for Pt", "note": "The lattice lengths are the unstrained crystal's, and the bare levels the strained film's.", "bare_work_function_eV": 4.47}, "fit": "3 cells of PtSn(10-10) on 4 of Pb(110), with [1-21-3] along [1-10], in 69.7 Å² and 76 atoms; the film is strained by +4.8% and −1.8% in the plane and −0.9% along its normal", "values": {"work_of_separation_J_per_m2": 1.27, "shortest_distance_across_A": 2.85, "contact_potential_eV": 0.63}, "standard_errors": {}, "definitions": {"work_of_separation_J_per_m2": "The energy to part the interface into two relaxed slabs, with the film still strained.", "shortest_distance_across_A": "The shortest distance between an atom of the substrate and one of the film.", "contact_potential_eV": "The film's work function less the substrate's, on the bare faces that join."}, "search": ["the learned potential PET-MAD, with D3's dispersion, relaxed 32 placings, and has a work of separation of 1.35 J/m² for this one", "PtSn ends, before relaxing and in one cell of its face, in Sn, Pt₂ at 1.2 Å, Sn at 2.4 Å"], "other_endings": [], "bonding": "shortest distance across 2.85 Å (Pt–Pb, the film's atom first); contacts within 1.17 times their covalent radii and 0.7 Å of both atoms' shortest: Pt–Pb 8.6 per nm² at 2.85–3.00 Å, Sn–Pb 4.3 per nm² at 2.96–3.06 Å", "structure": {"cell_A": [[7.018, 0.0, 0.0], [0.0, 9.925, 0.0], [0.0, 0.0, 38.4]], "symbols": "Pb Pb Pb Pb Pb Pb Pb Pb Pb Pb Pb Pb Pb Pb Pb Pb Pb Pb Pb Pb Pb Pb Pb Pb Pb Pb Pb Pb Sn Pt Pt Sn Sn Pt Pt Sn Sn Pt Pt Sn Sn Pt Pt Sn Sn Pt Pt Sn Sn Pt Pt Sn Sn Pt Pt Sn Sn Pt Pt Sn Sn Pt Pt Sn Sn Pt Pt Sn Sn Pt Pt Sn Sn Pt Pt Sn", "substrate_atoms": 28, "positions_from_the_learned_potential_A": [[7.01, 9.92, 6.68], [1.75, 2.48, 8.16], [0.0, 0.0, 9.99], [1.75, 2.48, 11.72], [0.02, 0.12, 13.79], [2.42, 2.47, 15.04], [2.11, 9.01, 17.76], [7.01, 4.96, 6.68], [1.75, 7.44, 8.16], [0.0, 4.96, 9.99], [1.75, 7.44, 11.72], [7.0, 4.77, 13.69], [1.5, 7.3, 15.2], [6.96, 5.56, 17.67], [3.5, 9.92, 6.68], [5.26, 2.48, 8.16], [3.51, 0.0, 9.99], [5.26, 2.48, 11.72], [3.57, 9.73, 13.63], [6.5, 2.54, 16.13], [3.94, 1.69, 17.79], [3.5, 4.96, 6.68], [5.26, 7.44, 8.16], [3.51, 4.96, 9.99], [5.26, 7.44, 11.72], [3.53, 5.01, 13.29], [5.3, 8.15, 15.96], [4.06, 5.13, 16.35], [1.92, 8.72, 31.72], [1.9, 1.29, 30.67], [4.27, 9.54, 30.67], [6.6, 0.45, 29.55], [3.09, 0.45, 28.38], [0.75, 9.55, 27.21], [3.09, 7.89, 27.21], [5.43, 8.72, 26.04], [1.92, 8.72, 24.88], [1.91, 1.28, 23.72], [4.26, 9.55, 23.71], [6.59, 0.45, 22.54], [3.07, 0.45, 21.38], [0.73, 9.57, 20.18], [3.1, 7.91, 20.2], [5.45, 8.71, 18.98], [4.26, 2.11, 31.72], [4.24, 4.59, 30.67], [6.61, 2.92, 30.67], [1.92, 3.76, 29.55], [5.43, 3.76, 28.38], [3.09, 2.93, 27.21], [5.43, 1.28, 27.21], [0.75, 2.11, 26.04], [4.26, 2.11, 24.88], [4.26, 4.59, 23.71], [6.59, 2.94, 23.71], [1.92, 3.76, 22.55], [5.41, 3.76, 21.34], [3.05, 2.92, 20.2], [5.4, 1.26, 20.22], [0.67, 2.15, 19.0], [6.6, 5.41, 31.72], [6.58, 7.9, 30.67], [1.93, 6.23, 30.67], [4.26, 7.07, 29.55], [0.75, 7.07, 28.38], [5.43, 6.24, 27.21], [0.75, 4.59, 27.21], [3.09, 5.42, 26.04], [6.6, 5.42, 24.88], [6.6, 7.9, 23.71], [1.92, 6.25, 23.71], [4.27, 7.07, 22.53], [0.76, 7.1, 21.36], [5.46, 6.26, 20.19], [0.75, 4.6, 20.24], [3.11, 5.41, 19.14]], "relaxed_positions_A": [[7.01, 9.92, 6.68], [1.75, 2.48, 8.16], [0.0, 0.0, 9.99], [1.75, 2.48, 11.72], [-0.01, 0.16, 13.79], [2.47, 2.42, 15.06], [2.08, 8.99, 17.76], [7.01, 4.96, 6.68], [1.75, 7.44, 8.16], [0.0, 4.96, 9.99], [1.75, 7.44, 11.72], [6.96, 4.72, 13.61], [1.45, 7.33, 15.16], [7.04, 5.65, 17.73], [3.5, 9.92, 6.68], [5.26, 2.48, 8.16], [3.51, 0.0, 9.99], [5.26, 2.48, 11.72], [3.58, 9.68, 13.61], [6.54, 2.64, 16.26], [3.95, 1.68, 17.84], [3.5, 4.96, 6.68], [5.26, 7.44, 8.16], [3.51, 4.96, 9.99], [5.26, 7.44, 11.72], [3.5, 5.01, 13.36], [5.31, 8.16, 16.06], [4.16, 5.07, 16.41], [1.93, 8.75, 31.79], [1.92, 1.31, 30.73], [4.28, 9.57, 30.73], [6.61, 0.48, 29.61], [3.1, 0.48, 28.44], [0.76, 9.58, 27.27], [3.1, 7.92, 27.27], [5.44, 8.75, 26.11], [1.93, 8.75, 24.94], [1.94, 1.31, 23.77], [4.27, 9.56, 23.74], [6.62, 0.48, 22.57], [3.07, 0.48, 21.43], [0.76, 9.62, 20.2], [3.13, 7.97, 20.22], [5.49, 8.71, 19.02], [4.27, 2.13, 31.79], [4.26, 4.62, 30.73], [6.62, 2.95, 30.73], [1.93, 3.79, 29.61], [5.44, 3.79, 28.44], [3.1, 2.96, 27.27], [5.44, 1.3, 27.27], [0.76, 2.13, 26.11], [4.27, 2.13, 24.94], [4.28, 4.63, 23.74], [6.59, 2.96, 23.76], [1.93, 3.78, 22.59], [5.43, 3.77, 21.38], [3.07, 2.96, 20.24], [5.41, 1.29, 20.25], [0.7, 2.2, 19.06], [6.61, 5.44, 31.79], [6.6, 7.93, 30.73], [1.94, 6.26, 30.73], [4.27, 7.09, 29.61], [0.76, 7.1, 28.44], [5.44, 6.27, 27.27], [0.76, 4.61, 27.27], [3.1, 5.44, 26.11], [6.61, 5.44, 24.94], [6.62, 7.92, 23.76], [1.94, 6.28, 23.75], [4.29, 7.09, 22.54], [0.78, 7.14, 21.4], [5.49, 6.25, 20.23], [0.77, 4.62, 20.31], [3.11, 5.47, 19.15]], "largest_force_eV_per_A": 0.026}, "notes_on_the_results": {"warnings": ["The joined cell has rearranged, moving an atom of Pb in Pb by 2.4 Å, and another search could end elsewhere.", "In the joined cell, through much of the slab of Pb, some distances between neighbours have changed by about 0.3 Å beyond any strain, so it may no longer have the structure that is named."]}, "run_times": ["structure search with the learned potential PET-MAD and D3 (76 atoms): 132 s on 16 vCPUs (AMD EPYC).", "r²SCAN+rVV10 relaxation of a slab in our DFT code, 3 runs (28 to 76 atoms): 36 to 189 s each on 16 vCPUs (Intel Xeon).", "r²SCAN+rVV10 single point of a slab in our DFT code, 3 runs (28 to 76 atoms): 30 to 250 s each on 16 vCPUs (Intel Xeon)."]}